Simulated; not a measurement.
{"formula": "Sc4PSe3", "space_group": "Cmmm", "property": "relaxed structure and formation energy", "method": {"name": "r²SCAN", "program": "dft", "known_error": "On compounds other than oxides and halides in our tests, it missed measured formation enthalpies by 0.06 eV per atom and volumes by 1.6% on average. Its competing phases and elements may have used one too. Put on one zero, their energies agreed within 0.13 meV per atom in nine of ten, but about one magnetic run in fifty ended in another state."}, "notes": ["A learned potential took the relaxation's first steps, and DFT finished it. No distortion of lower symmetry was looked for, except any that an order of spins or orbitals brings, so the crystal may be unstable against one.", "The hull is built from a list of measured and predicted phases of these elements, in the same method. Most of those were relaxed by a learned potential and then loosely by DFT, which in a few left the potential's cell as it was.", "In our tests the cohesive energies of 22 transition metals missed by 0.4 eV per atom on average, and a compound carries its elements' errors in proportion.", "The states at the Fermi level are averaged over about 0.1 eV.", "A label such as Sc1 counts that element's sites, in the structure's order.", "The formation energy is relative to hcp Sc (ferromagnetic in r²SCAN, unlike the real metal; the moments lower that metal by about 40 meV per Sc atom), black P (measured enthalpies usually start from red P or else from white P, which lies higher) and trigonal Se.", "Our list of phases has no other structure of this formula, so none was compared."], "values": {"formation_energy_eV_per_atom": -1.847, "energy_above_hull_meV_per_atom": 7, "cohesive_energy_eV_per_atom": 5.23, "band_gap_eV": 0.0, "states_at_fermi_level_per_eV_per_atom": 0.47, "unenhanced_sommerfeld_coefficient_mJ_per_K2_per_mol_of_atoms": 1.12, "density_g_per_cm3": 4.64, "volume_Å3_per_atom": 20.04, "magnetic_order": "none", "dimensions_of_bonding": 3, "is_polar": false, "nearest_neighbours_Å": {"Sc–P": 2.56, "Sc–Se": 2.72}, "neighbours": {"Sc1": "2 P at 2.60 Å, 4 Se (2 at 2.73 and 2 at 2.84 Å) and 5 Sc (1 at 3.53 and 4 at 3.65 Å) [ScP₂Se₄ octahedron, angles 84 to 94°]", "Sc2": "1 P at 2.56 Å, 5 Se (4 at 2.72 and 1 at 2.88 Å) and 4 Sc at 3.65 Å [ScPSe₅ octahedron, angles 87 to 93°]", "P": "6 Sc (2 at 2.56 and 4 at 2.60 Å)", "Se1": "6 Sc (4 at 2.84 and 2 at 2.88 Å)", "Se2": "6 Sc (4 at 2.72 and 2 at 2.73 Å)"}, "lowest_mixture_of_other_formulas": [{"formula": "Sc6PSe5", "space_group": "C2/m", "share_of_atoms": 0.75, "formation_energy_eV_per_atom": -1.851, "structure_is_from": "Alexandria"}, {"formula": "Sc2PSe", "space_group": "P6_3/mmc", "share_of_atoms": 0.25, "formation_energy_eV_per_atom": -1.861, "structure_is_by_analogy": true}], "energy_above_that_mixture_meV_per_atom": 7}, "structure": {"cell": {"a": 7.732, "b": 10.879, "c": 3.812}, "sites": [["Sc", "4g", 0.2721, 0, 0], ["Sc", "4j", 0, 0.2646, 0.5], ["P", "2c", 0.5, 0, 0.5], ["Se", "2d", 0, 0, 0.5], ["Se", "4e", 0.25, 0.25, 0]], "relaxed_in": "r²SCAN", "before_relaxation": {"source": "a calculated one from the Open Quantum Materials Database", "space_group": "Cmmm", "cell": {"a": 7.748, "b": 10.902, "c": 3.819}, "sites": [["Sc", "4g", 0.2721, 0, 0], ["Sc", "4j", 0, 0.2643, 0.5], ["P", "2c", 0.5, 0, 0.5], ["Se", "2d", 0, 0, 0.5], ["Se", "4e", 0.25, 0.25, 0]]}}, "notes_on_the_results": {"notes": ["Through its 2 P and 4 Se, Sc1 shares edges with 12 Sc, and corners with 6 Sc (Sc–P/Se–Sc 180°). Through its 1 P and 5 Se, Sc2 shares edges with 12 Sc, and corners with 6 Sc (Sc–P/Se–Sc 180°).", "The relaxed crystal is itself among the listed phases, one from OQMD.", "No lower state came from starting with parallel spins."]}, "run_times": {"relaxation_and_ground_state": ["The learned potential PET-MAD, first guess at the structure, which DFT may not use (8 atoms): 10 s on 4 vCPUs (AMD EPYC).", "r²SCAN single point, 5 runs (8 atoms): from 11 s (54 k-points, spin-polarised) to 21 s (600 k-points) on 4 vCPUs (AMD EPYC), summing to 74 s.", "r²SCAN relaxation (8 atoms, 240 k-points, 5 steps): 9 s on 16 vCPUs (AMD EPYC).", "r²SCAN single point with band energies (8 atoms, 250 k-points, bands at 246 k-points): 9 s on 16 vCPUs (AMD EPYC).", "Together these used 10 vCPU-minutes."]}}